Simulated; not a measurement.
{"series": "Ions by the loss of NHtBu from Te(NHtBu)X, in the gas", "what_changes": "the ligand X", "about": "These values are gathered from the members' own records, and the series may have further members that aren't given here. A pair of members is compared in the methods that have both. The methods disagree on it if two put it in opposite orders, each by more than any stated margin, and it's otherwise too close to tell if one is within that margin. Signs are counted likewise. A percentage is null where the mean size is within the margin. Agreement between methods doesn't show that they're right.", "quantities": [{"quantity": "the threshold at 0 K of dissociative attachment, with the electron on what is lost, in eV", "methods_and_checks": ["A threshold is the least energy that an electron has to bring for the parts at rest, with no barrier or resonance calculated, and a negative one means that the step gives out energy. Single points in PySCF, in a triple-zeta basis with diffuse functions (quadruple zeta for CCSD(T)), on ωB97X-D3(BJ) structures, with a shared spin–orbit shift and, unless the value is vertical, zero-point energy. A member may never have been made. Each ion has the lowest form that any start reached. Other isomers weren't searched for, and may lie lower. Thresholds of attachment aren't checked against measurements."], "members": [{"member": "e⁻ + TeH(NHtBu) → TeH + NHtBu⁻ (X = H)", "ωB97M-V": 1.18, "PBE0-D3(BJ)": 1.29, "r²SCAN-D4": 1.12, "B2GP-PLYP-D3(BJ)": 1.22, "CCSD(T)": 1.16}, {"member": "e⁻ + TeMe(NHtBu) → TeMe + NHtBu⁻ (X = Me)", "ωB97M-V": 1.26, "PBE0-D3(BJ)": 1.36, "r²SCAN-D4": 1.2, "B2GP-PLYP-D3(BJ)": 1.3, "CCSD(T)": 1.25}, {"member": "e⁻ + TeCl(NHtBu) → TeCl + NHtBu⁻ (X = Cl)", "ωB97M-V": 1.48, "PBE0-D3(BJ)": 1.61, "r²SCAN-D4": 1.47, "B2GP-PLYP-D3(BJ)": 1.56, "CCSD(T)": 1.48}, {"member": "e⁻ + Te(NH2)(NHtBu) → Te(NH2) + NHtBu⁻ (X = NH2, amido)", "ωB97M-V": 1.39, "PBE0-D3(BJ)": 1.47, "r²SCAN-D4": 1.3, "B2GP-PLYP-D3(BJ)": 1.42, "CCSD(T)": 1.39}], "agreement": {"margin": 0.05, "all methods": {"on_each_member's_sign": {"agree": 4, "disagree": 0}, "on_each_pair's_order": {"agree": 6, "disagree": 0}}, "PBE0-D3(BJ) against ωB97M-V": {"on_each_member's_sign": {"agree": 4, "disagree": 0}, "on_each_pair's_order": {"agree": 6, "disagree": 0}, "mean_difference": 0.105, "mean_absolute_difference_as_percent_of_the_mean_size": 7.9, "mean_absolute_difference_in_changes_between_members_as_percent_of_their_mean_size": 15.5}, "r²SCAN-D4 against ωB97M-V": {"on_each_member's_sign": {"agree": 4, "disagree": 0}, "on_each_pair's_order": {"agree": 6, "disagree": 0}, "mean_difference": -0.055, "mean_absolute_difference_as_percent_of_the_mean_size": 4.1, "mean_absolute_difference_in_changes_between_members_as_percent_of_their_mean_size": 23.3}, "B2GP-PLYP-D3(BJ) against ωB97M-V": {"on_each_member's_sign": {"agree": 4, "disagree": 0}, "on_each_pair's_order": {"agree": 6, "disagree": 0}, "mean_difference": 0.0475, "mean_absolute_difference_as_percent_of_the_mean_size": 3.6, "mean_absolute_difference_in_changes_between_members_as_percent_of_their_mean_size": 14.6}, "CCSD(T) against ωB97M-V": {"on_each_member's_sign": {"agree": 4, "disagree": 0}, "on_each_pair's_order": {"agree": 6, "disagree": 0}, "mean_difference": -0.0075, "mean_absolute_difference_as_percent_of_the_mean_size": 0.6, "mean_absolute_difference_in_changes_between_members_as_percent_of_their_mean_size": 6.8}}}, {"quantity": "the threshold at 0 K of dissociative ionisation, in eV", "methods_and_checks": ["A threshold is the least energy that an electron has to bring for the parts at rest, with no barrier or resonance calculated, and a negative one means that the step gives out energy. Single points in PySCF, in a triple-zeta basis with diffuse functions (quadruple zeta for CCSD(T)), on ωB97X-D3(BJ) structures, with a shared spin–orbit shift and, unless the value is vertical, zero-point energy. A member may never have been made. Each ion has the lowest form that any start reached. Other isomers weren't searched for, and may lie lower. The check that follows covers only the members that are marked as within it. On 16 measured thresholds of dissociative ionisation (of halomethanes, three hydrides and three carbonyls), ωB97M-V is off by a mean of 0.25 eV (2.1%), which passes the limit of 3% that was set beforehand, as do its trends."], "members": [{"member": "e⁻ + TeH(NHtBu) → TeH⁺ + NHtBu + 2 e⁻ (X = H)", "ωB97M-V": 10.98, "PBE0-D3(BJ)": 10.96, "r²SCAN-D4": 10.81, "B2GP-PLYP-D3(BJ)": 10.93, "CCSD(T)": 10.97}, {"member": "e⁻ + TeMe(NHtBu) → TeMe⁺ + NHtBu + 2 e⁻ (X = Me)", "ωB97M-V": 10.36, "PBE0-D3(BJ)": 10.3, "r²SCAN-D4": 10.15, "B2GP-PLYP-D3(BJ)": 10.33, "CCSD(T)": 10.4}, {"member": "e⁻ + TeCl(NHtBu) → TeCl⁺ + NHtBu + 2 e⁻ (X = Cl)", "ωB97M-V": 11.11, "PBE0-D3(BJ)": 11.05, "r²SCAN-D4": 10.88, "B2GP-PLYP-D3(BJ)": 11.1, "CCSD(T)": 11.14}, {"member": "e⁻ + Te(NH2)(NHtBu) → Te(NH2)⁺ + NHtBu + 2 e⁻ (X = NH2, amido)", "note": "The methods disagree on the spin of Te(NH2)⁺: the singlet is lower in ωB97M-V, by up to 0.02 eV. The relaxed Te(NH2)⁺ is taken as the triplet in every method.", "ωB97M-V": 10.28, "PBE0-D3(BJ)": 10.19, "r²SCAN-D4": 10.01, "B2GP-PLYP-D3(BJ)": 10.23, "CCSD(T)": 10.34}], "agreement": {"margin": 0.05, "all methods": {"on_each_member's_sign": {"agree": 4, "disagree": 0}, "on_each_pair's_order": {"agree": 6, "disagree": 0}}, "PBE0-D3(BJ) against ωB97M-V": {"on_each_member's_sign": {"agree": 4, "disagree": 0}, "on_each_pair's_order": {"agree": 6, "disagree": 0}, "mean_difference": -0.0575, "mean_absolute_difference_as_percent_of_the_mean_size": 0.5, "mean_absolute_difference_in_changes_between_members_as_percent_of_their_mean_size": 6.8}, "r²SCAN-D4 against ωB97M-V": {"on_each_member's_sign": {"agree": 4, "disagree": 0}, "on_each_pair's_order": {"agree": 6, "disagree": 0}, "mean_difference": -0.22, "mean_absolute_difference_as_percent_of_the_mean_size": 2.1, "mean_absolute_difference_in_changes_between_members_as_percent_of_their_mean_size": 10.3}, "B2GP-PLYP-D3(BJ) against ωB97M-V": {"on_each_member's_sign": {"agree": 4, "disagree": 0}, "on_each_pair's_order": {"agree": 6, "disagree": 0}, "mean_difference": -0.035, "mean_absolute_difference_as_percent_of_the_mean_size": 0.3, "mean_absolute_difference_in_changes_between_members_as_percent_of_their_mean_size": 4.5}, "CCSD(T) against ωB97M-V": {"on_each_member's_sign": {"agree": 4, "disagree": 0}, "on_each_pair's_order": {"agree": 6, "disagree": 0}, "mean_difference": 0.03, "mean_absolute_difference_as_percent_of_the_mean_size": 0.3, "mean_absolute_difference_in_changes_between_members_as_percent_of_their_mean_size": 7.1}}}, {"quantity": "the threshold at 0 K of dissociative attachment, with the electron on what remains, in eV", "methods_and_checks": ["A threshold is the least energy that an electron has to bring for the parts at rest, with no barrier or resonance calculated, and a negative one means that the step gives out energy. Single points in PySCF, in a triple-zeta basis with diffuse functions (quadruple zeta for CCSD(T)), on ωB97X-D3(BJ) structures, with a shared spin–orbit shift and, unless the value is vertical, zero-point energy. A member may never have been made. Each ion has the lowest form that any start reached. Other isomers weren't searched for, and may lie lower. Thresholds of attachment aren't checked against measurements."], "members": [{"member": "e⁻ + TeH(NHtBu) → TeH⁻ + NHtBu (X = H)", "ωB97M-V": -0.06, "PBE0-D3(BJ)": -0.09, "r²SCAN-D4": -0.24, "B2GP-PLYP-D3(BJ)": 0.01, "CCSD(T)": -0.03}, {"member": "e⁻ + TeMe(NHtBu) → TeMe⁻ + NHtBu (X = Me)", "ωB97M-V": 0.38, "PBE0-D3(BJ)": 0.37, "r²SCAN-D4": 0.23, "B2GP-PLYP-D3(BJ)": 0.43, "CCSD(T)": 0.4}, {"member": "e⁻ + TeCl(NHtBu) → TeCl⁻ + NHtBu (X = Cl)", "ωB97M-V": -0.08, "PBE0-D3(BJ)": -0.04, "r²SCAN-D4": -0.14, "B2GP-PLYP-D3(BJ)": 0.02, "CCSD(T)": -0.03}, {"member": "e⁻ + Te(NH2)(NHtBu) → Te(NH2)⁻ + NHtBu (X = NH2, amido)", "ωB97M-V": 0.58, "PBE0-D3(BJ)": 0.57, "r²SCAN-D4": 0.43, "B2GP-PLYP-D3(BJ)": 0.64, "CCSD(T)": 0.59}], "agreement": {"margin": 0.05, "all methods": {"on_each_member's_sign": {"agree": 2, "disagree": 0, "too_close_to_tell": 2}, "on_each_pair's_order": {"agree": 5, "disagree": 0, "too_close_to_tell": 1}}, "PBE0-D3(BJ) against ωB97M-V": {"on_each_member's_sign": {"agree": 3, "disagree": 0, "too_close_to_tell": 1}, "on_each_pair's_order": {"agree": 5, "disagree": 0, "too_close_to_tell": 1}, "mean_difference": -0.0025, "mean_absolute_difference_as_percent_of_the_mean_size": 8.2, "mean_absolute_difference_in_changes_between_members_as_percent_of_their_mean_size": 8.7}, "r²SCAN-D4 against ωB97M-V": {"on_each_member's_sign": {"agree": 4, "disagree": 0}, "on_each_pair's_order": {"agree": 5, "disagree": 0, "too_close_to_tell": 1}, "mean_difference": -0.135, "mean_absolute_difference_as_percent_of_the_mean_size": 49.1, "mean_absolute_difference_in_changes_between_members_as_percent_of_their_mean_size": 14.9}, "B2GP-PLYP-D3(BJ) against ωB97M-V": {"on_each_member's_sign": {"agree": 2, "disagree": 0, "too_close_to_tell": 2}, "on_each_pair's_order": {"agree": 5, "disagree": 0, "too_close_to_tell": 1}, "mean_difference": 0.07, "mean_absolute_difference_as_percent_of_the_mean_size": 25.5, "mean_absolute_difference_in_changes_between_members_as_percent_of_their_mean_size": 6.6}, "CCSD(T) against ωB97M-V": {"on_each_member's_sign": {"agree": 2, "disagree": 0, "too_close_to_tell": 2}, "on_each_pair's_order": {"agree": 5, "disagree": 0, "too_close_to_tell": 1}, "mean_difference": 0.0275, "mean_absolute_difference_as_percent_of_the_mean_size": 10.0, "mean_absolute_difference_in_changes_between_members_as_percent_of_their_mean_size": 5.4}}}]}